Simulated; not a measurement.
{"material": "Zr₃Cu₄Si₂ on β-Ga₂O₃(100)", "family": "contacts to zinc oxide and gallium oxide", "design": {"semiconductor": "beta-Ga2O3", "face": "(100)", "contact": "Zr3Cu4Si2"}, "name": "Zr₃Cu₄Si₂ on β-Ga₂O₃(100)", "semiconductor": "beta-Ga2O3", "semiconductor_face": "(100)", "contact": "Zr3Cu4Si2", "contact_structure": "relaxed from COD 1539121", "contact_space_group": "P-62m", "spin": "none, so any magnetic order is left out", "terminating_element": null, "segregated_element": null, "method": "Periodic cells of alternating semiconductor and contact, each with two interfaces and its own orientation of the contact, which takes the strain. The learned potential PET-MAD chose each cell's endings and arrangement. The DFT code then relaxed all but the semiconductor's middle in r²SCAN (PAW, 480 eV). A barrier joins r²SCAN's Fermi level to the bulk's HSE06 band edges through the electrostatic potential in that middle. It and the interface energy are means of the cell's two interfaces. The interface energy is against the bulk semiconductor and the strained contact, whose strain energy is the learned potential's, at the chemical potentials given, which are in the middle of any range that is left free, and against the pure element for any added atoms. That with no reservoir has each cell at the potentials that favour it least, of those that the two crystals allow. A relaxation has settled once its forces are under 0.12 eV/Å and the next step promises under 0.03 eV, or once they are under 0.35 eV/Å and two steps have gained under 0.03 eV.", "check_against_measurements": {"summary": "This method failed its comparison with measurements on such contacts. Against published electron barriers of 28 contacts on ZnO and β-Ga₂O₃, it was 0.57 eV off (root mean square), and 0.28 eV too low on average. The difference between two contacts was 0.75 eV off, which is worse than the 0.25 eV of predicting none, as it makes barriers vary with the metal far more than measured ones do. Compounds and interface energies are unchecked. That comparison came before the search was made to favour stoichiometric faces, and a rerun of most of its cases was still worse than predicting none. The calculated gaps of ZnO and β-Ga₂O₃ are only 2.50 and 4.19 eV, against a measured 3.35 (as quoted in Allen's thesis, University of Canterbury, 2008) and 4.88 (as quoted by Mock et al., Physical Review B 96, 245205, 2017), so hole barriers are probably too low. So these values are this method's, and aren't known to be a real contact's.", "properties": {}}, "notes": ["every interface is clean and at 0 K; the search lets the outer 3 to 4 Å of each crystal mix, which for a reactive metal can take up most or all of the contact, as that may be only 11 Å thick", "the search is short and can miss the lowest arrangement, and the barriers have no image lowering or band bending", "the k-mesh is shifted to leave out the zone's centre, so states at a band's very edge aren't sampled; a negative barrier means that the Fermi level lies in the band, and its size is rough", "in choosing the cells, any more or less O than a stoichiometric face has was priced at whichever end of the semiconductor's range of chemical potentials favours it least"], "caution": "Some of these results are doubtful; see the notes after them.", "electron_barrier_eV": 0.1, "hole_barrier_eV": 4.08, "hse06_band_gap_eV": 4.19, "interface_energy_J_per_m2": -2.58, "interface_energy_with_no_reservoir_J_per_m2": 0.09, "values_are": "means over the cells", "cells_without_a_result": 0, "barrier_standard_error_eV": 0.27, "barrier_standard_error_is": "from the 0.27 eV by which such a contact's cells usually scatter", "chemical_potentials_against_the_elements_eV": {"Ga": -2.61, "O": -1.74, "Zr": -0.57, "Cu": -0.42, "Si": -0.85}, "cells": [{"contact_face": "(0001)", "contact_strains_percent": [5.9, -4.0], "area_angstrom2": 35.3, "formula": "Cu12Ga35O56Si6Zr14", "electron_barrier_eV": 0.1, "hole_barrier_eV": 4.08, "interface_energy_J_per_m2": -2.58, "rough_electron_barriers_at_the_semiconductors_upper_and_lower_faces_from_the_field_in_its_middle_eV": [0.31, -0.11], "k_mesh": [6, 6, 1], "largest_force_eV_per_angstrom": 0.096, "relaxation_settled": true, "thickest_mixed_layer_angstrom": 2.0, "contact_atoms": 32, "contact_atoms_over_3.6_angstrom_from_the_semiconductors": 14, "structure_from_the_learned_potential": {"lattice_angstrom": [[-6.077, 0.0, 0.0], [-3.038, -5.808, 0.0], [0.525, 2.213, 42.393]], "species": ["Cu", "Cu", "Cu", "Si", "Si", "Ga", "Zr", "Zr", "Zr", "O", "O", "O", "O", "O", "O", "O", "O", "Ga", "Ga", "Ga", "Ga", "O", "O", "O", "O", "Ga", "Ga", "Ga", "Ga", "O", "O", "O", "O", "O", "O", "O", "O", "Ga", "Ga", "Ga", "Ga", "O", "O", "O", "O", "Ga", "Ga", "Ga", "Ga", "O", "O", "O", "O", "O", "O", "O", "O", "Ga", "Ga", "Ga", "Ga", "O", "O", "O", "O", "Ga", "Ga", "Ga", "Ga", "O", "O", "O", "O", "O", "O", "O", "O", "Ga", "Ga", "Ga", "Ga", "O", "O", "O", "O", "Ga", "Ga", "Ga", "Ga", "O", "O", "O", "O", "O", "O", "Zr", "Zr", "Ga", "Ga", "O", "O", "Cu", "Zr", "Zr", "Zr", "Cu", "Cu", "Si", "Cu", "Si", "Zr", "Zr", "Zr", "Cu", "Si", "Si", "Cu", "Cu", "Cu", "Zr", "Zr", "Zr", "Cu"], "cartesian_positions_angstrom": [[-1.34, -0.208, -16.355], [-4.376, -2.547, -16.327], [-2.298, -4.254, -16.153], [-3.75, -0.289, -15.914], [-6.787, -2.433, -15.865], [-4.766, -4.305, -14.916], [-4.563, -1.747, -13.453], [-7.441, -4.338, -13.455], [-1.524, -1.004, -13.203], [-5.82, -0.072, -13.107], [-2.823, -2.78, -12.946], [-3.286, -0.153, -12.768], [-6.254, -2.719, -12.739], [-7.608, -4.205, -11.076], [-4.558, -1.638, -11.038], [-1.531, -1.488, -11.002], [-4.547, -4.187, -10.981], [-3.046, -2.937, -10.821], [-6.058, -2.932, -10.776], [-7.589, -5.824, -10.094], [-4.558, -5.734, -9.968], [-3.0, -5.768, -9.02], [-6.111, -5.746, -9.016], [-3.028, -2.897, -8.916], [-6.086, -2.898, -8.897], [-4.55, -2.875, -7.848], [-1.525, -2.879, -7.833], [-6.068, -0.058, -7.043], [-3.045, -0.053, -7.042], [-1.52, -1.251, -7.023], [-4.554, -1.27, -6.993], [-4.554, -4.468, -6.914], [-7.597, -4.465, -6.891], [-3.041, -5.656, -5.072], [-6.073, -5.655, -5.072], [-3.038, -3.038, -4.931], [-6.076, -3.038, -4.931], [-7.596, -4.247, -4.864], [-4.557, -4.247, -4.864], [-6.076, -1.428, -4.054], [-3.038, -1.428, -4.054], [-4.557, -1.385, -3.02], [-1.519, -1.385, -3.02], [-7.596, -4.382, -2.931], [-4.557, -4.382, -2.931], [-6.076, -4.339, -1.897], [-3.038, -4.339, -1.897], [-4.557, -1.52, -1.087], [-1.519, -1.52, -1.087], [-3.038, -2.729, -1.02], [-6.076, -2.729, -1.02], [-3.038, -0.118, -0.913], [-6.076, -0.118, -0.913], [-4.557, -1.303, 0.913], [-1.519, -1.303, 0.913], [-7.596, -4.5, 1.02], [-4.557, -4.5, 1.02], [-6.076, -5.709, 1.087], [-3.038, -5.709, 1.087], [-4.557, -2.89, 1.897], [-1.519, -2.89, 1.897], [-3.038, -2.847, 2.931], [-6.076, -2.847, 2.931], [-3.038, -0.036, 3.02], [-6.076, -0.036, 3.02], [-4.557, -5.802, 4.054], [-7.596, -5.802, 4.054], [-3.038, -2.982, 4.864], [-6.076, -2.982, 4.864], [-7.596, -4.192, 4.931], [-4.557, -4.192, 4.931], [-1.521, -1.574, 5.073], [-4.555, -1.576, 5.074], [-6.078, -2.761, 6.912], [-3.036, -2.758, 6.924], [-6.074, -0.147, 6.993], [-3.042, -0.156, 7.019], [-1.516, -1.352, 7.029], [-4.563, -1.358, 7.033], [-6.085, -4.346, 7.86], [-3.026, -4.352, 7.859], [-7.594, -4.358, 8.948], [-4.556, -4.362, 8.913], [-1.501, -1.444, 9.004], [-4.579, -1.433, 9.014], [-3.034, -1.432, 9.973], [-6.084, -1.415, 10.05], [-7.577, -4.21, 10.865], [-4.549, -4.216, 10.8], [-3.036, -3.017, 10.944], [-6.044, -3.039, 10.955], [-6.095, -5.715, 11.086], [-3.097, -5.647, 11.096], [-7.512, -4.518, 12.855], [-1.44, -1.468, 13.007], [-3.176, -0.412, 13.238], [-3.202, -5.679, 13.308], [-4.421, -3.25, 14.128], [-7.316, -3.007, 14.13], [-6.581, -5.76, 15.166], [-6.181, -0.29, 15.317], [-2.993, -2.28, 16.107], [-4.922, -5.382, 16.366], [-5.677, -2.057, 16.393], [-7.959, -4.604, 16.421], [-1.68, -2.053, 18.235], [-3.86, -3.495, 18.307], [-6.191, -3.962, 18.34], [-3.85, -0.66, 18.345], [-0.118, -0.185, 18.403], [-4.972, -5.449, 20.343], [-8.0, -4.477, 20.342], [-5.648, -2.08, 20.326], [-3.051, -2.069, 20.299], [-6.193, -3.938, 22.324], [-0.119, -0.197, 22.317], [-1.658, -2.067, 22.316], [-3.864, -3.507, 22.296], [-3.866, -0.629, 22.296], [-4.97, -5.477, 24.257], [-8.011, -4.468, 24.254], [-5.699, -2.064, 24.343], [-3.124, -2.066, 24.287]]}, "structure_relaxed_in_r2scan": {"lattice_angstrom": [[-6.077, 0.0, 0.0], [-3.038, -5.808, 0.0], [0.612, 2.202, 42.324]], "species": ["Cu", "Cu", "Cu", "Si", "Si", "Ga", "Zr", "Zr", "Zr", "O", "O", "O", "O", "O", "O", "O", "O", "Ga", "Ga", "Ga", "Ga", "O", "O", "O", "O", "Ga", "Ga", "Ga", "Ga", "O", "O", "O", "O", "O", "O", "O", "O", "Ga", "Ga", "Ga", "Ga", "O", "O", "O", "O", "Ga", "Ga", "Ga", "Ga", "O", "O", "O", "O", "O", "O", "O", "O", "Ga", "Ga", "Ga", "Ga", "O", "O", "O", "O", "Ga", "Ga", "Ga", "Ga", "O", "O", "O", "O", "O", "O", "O", "O", "Ga", "Ga", "Ga", "Ga", "O", "O", "O", "O", "Ga", "Ga", "Ga", "Ga", "O", "O", "O", "O", "O", "O", "Zr", "Zr", "Ga", "Ga", "O", "O", "Cu", "Zr", "Zr", "Zr", "Cu", "Cu", "Si", "Cu", "Si", "Zr", "Zr", "Zr", "Cu", "Si", "Si", "Cu", "Cu", "Cu", "Zr", "Zr", "Zr", "Cu"], "cartesian_positions_angstrom": [[-1.395, -0.221, -16.338], [-4.425, -2.552, -16.307], [-2.365, -4.262, -16.156], [-3.802, -0.286, -15.91], [-6.835, -2.446, -15.832], [-4.82, -4.321, -14.903], [-4.563, -1.764, -13.459], [-7.428, -4.353, -13.456], [-1.512, -0.997, -13.216], [-5.809, -0.088, -13.087], [-2.818, -2.784, -12.898], [-3.288, -0.17, -12.753], [-6.25, -2.715, -12.704], [-7.597, -4.198, -11.015], [-4.552, -1.633, -10.974], [-1.521, -1.492, -10.949], [-4.54, -4.174, -10.92], [-3.031, -2.92, -10.837], [-6.055, -2.914, -10.773], [-7.58, -5.815, -10.076], [-4.551, -5.734, -9.955], [-2.994, -5.768, -8.982], [-6.101, -5.748, -8.976], [-3.021, -2.893, -8.892], [-6.082, -2.896, -8.867], [-4.543, -2.872, -7.852], [-1.522, -2.876, -7.831], [-6.064, -0.064, -7.041], [-3.041, -0.058, -7.038], [-1.516, -1.259, -6.973], [-4.55, -1.276, -6.953], [-4.551, -4.464, -6.883], [-7.595, -4.464, -6.862], [-3.038, -5.649, -5.042], [-6.072, -5.648, -5.042], [-3.038, -3.038, -4.931], [-6.076, -3.038, -4.931], [-7.596, -4.247, -4.864], [-4.557, -4.247, -4.864], [-6.076, -1.428, -4.054], [-3.038, -1.428, -4.054], [-4.557, -1.385, -3.02], [-1.519, -1.385, -3.02], [-7.596, -4.382, -2.931], [-4.557, -4.382, -2.931], [-6.076, -4.339, -1.897], [-3.038, -4.339, -1.897], [-4.557, -1.52, -1.087], [-1.519, -1.52, -1.087], [-3.038, -2.729, -1.02], [-6.076, -2.729, -1.02], [-3.038, -0.118, -0.913], [-6.076, -0.118, -0.913], [-4.557, -1.303, 0.913], [-1.519, -1.303, 0.913], [-7.596, -4.5, 1.02], [-4.557, -4.5, 1.02], [-6.076, -5.709, 1.087], [-3.038, -5.709, 1.087], [-4.557, -2.89, 1.897], [-1.519, -2.89, 1.897], [-3.038, -2.847, 2.931], [-6.076, -2.847, 2.931], [-3.038, -0.036, 3.02], [-6.076, -0.036, 3.02], [-4.557, -5.802, 4.054], [-7.596, -5.802, 4.054], [-3.038, -2.982, 4.864], [-6.076, -2.982, 4.864], [-7.596, -4.192, 4.931], [-4.557, -4.192, 4.931], [-1.522, -1.582, 5.034], [-4.558, -1.579, 5.035], [-6.077, -2.758, 6.875], [-3.047, -2.759, 6.884], [-6.087, -0.122, 6.949], [-3.038, -0.129, 6.964], [-1.521, -1.341, 7.02], [-4.566, -1.332, 7.022], [-6.064, -4.339, 7.884], [-3.06, -4.344, 7.89], [-7.598, -4.352, 8.899], [-4.566, -4.347, 8.967], [-1.512, -1.41, 8.95], [-4.582, -1.441, 8.948], [-3.044, -1.416, 9.938], [-6.089, -1.415, 9.999], [-7.59, -4.243, 10.838], [-4.543, -4.122, 10.968], [-2.992, -3.002, 10.86], [-6.099, -3.023, 10.896], [-6.218, -5.743, 11.054], [-3.018, -5.676, 11.035], [-7.572, -4.471, 12.887], [-1.507, -1.464, 12.957], [-3.218, -0.349, 13.205], [-3.319, -5.65, 13.219], [-4.532, -3.184, 13.925], [-7.26, -2.968, 14.089], [-6.589, -5.891, 15.203], [-6.168, -0.238, 15.244], [-2.956, -2.39, 15.963], [-4.891, -5.361, 16.253], [-5.695, -2.077, 16.334], [-7.912, -4.678, 16.411], [-1.684, -2.071, 18.182], [-3.834, -3.517, 18.256], [-6.158, -3.982, 18.302], [-3.825, -0.635, 18.379], [-0.1, -0.215, 18.35], [-4.958, -5.492, 20.322], [-8.0, -4.467, 20.305], [-5.593, -2.104, 20.291], [-3.024, -2.081, 20.264], [-6.169, -3.96, 22.282], [-0.09, -0.218, 22.274], [-1.626, -2.09, 22.259], [-3.845, -3.542, 22.261], [-3.847, -0.628, 22.253], [-4.941, -5.501, 24.217], [-7.99, -4.49, 24.214], [-5.644, -2.082, 24.302], [-3.084, -2.076, 24.208]]}}], "notes_on_the_results": {"notes": ["in cell 1 one or more of the contact's atoms have at least four O neighbours, as in their oxide, which the mixed layer's thickness can miss; the barrier is that of this reacted interface", "in cell 1 the two interfaces together hold much more O than the semiconductor's formula gives, as the search could add and remove atoms; a real contact with less O to draw on could have another barrier", "at electron barriers under 0.31 eV the Fermi level is inside r²SCAN's own conduction band, whose electrons may hold the barrier up", "in its cell the two crystals have mixed, so the interface isn't abrupt: the barrier there is that of the mixed layer found, and not of the contact's own crystal and face, and the interface energy includes the heat of that reaction, as far as this thin cell and short search let it go", "the search could add or remove atoms at the chemical potentials given, as if from a reservoir, and the interface energy includes what that gained; had the two crystals been their only source, with pure elements left over, the same cells would give 0.09 J/m², or less if those elements reacted in turn", "the valence edge is the highest level on the k-mesh, without spin–orbit coupling, so the gap and the hole barrier may be a little over this method's converged values"]}, "run_times": ["structure search with the learned potential PET-MAD, 2 runs (123 to 245 atoms): 787 to 1,449 s each on 16 vCPUs (AMD EPYC).", "r²SCAN relaxation (123 atoms): 266 s on 16 vCPUs (Intel Xeon).", "r²SCAN single point (123 atoms): 1,156 s on 16 vCPUs (AMD EPYC)."]}